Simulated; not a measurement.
{"material": "amorphous SnO₂", "defect": "interstitial Mg", "method": "These results are calculated by density functional theory, in the hybrid HSE06 unless a key names another functional. The film is modelled by 6 periodic cells, with no surface, which were chosen from 8 for a low energy and a wide gap. First the learned potential PET-MAD-S 1.6 quenched them from the melt at about 60 K/ps, with springs to keep hot anions from pairing. r²SCAN then aged each by keeping whichever of over 100 local disturbances lowered it, and r²SCAN+rVV10 relaxed it to zero stress. Plain r²SCAN then relaxed its atoms once more. Each site is a random hollow of a cell. The film only relaxes about the defect, and isn't melted or annealed with it, so an impurity that was there during growth may be bonded otherwise. The search can move the defect by a bond or more, and to another place at each charge. Our plane-wave PAW DFT code relaxed each charge at fixed volume and spin, first in r²SCAN (500 eV) from distorted starts and from the neighbouring charges' structures, and then in HSE06 (450 eV) from the best of those, at the k-point (¼, ¼, ¼), with Γ too for the band edges. Spin–orbit coupling and zero-point motion are left out. Charged cells have Kumagai and Oba's correction, and vertical levels that of Gake et al., both in our own code, with the film's dielectric constants from perturbation theory in r²SCAN, at Γ in one to three of its cells.", "known_error": "In our tests, mostly on vacancies, H and main-group guests in oxides and nitrides, a site's thermodynamic level in HSE06 moved by 0.05 eV in VASP at the same structures (root mean square), by 0.2 in a cell four times as large, and by 0.2 with 60% more starts, which moved a mean of six sites by 0.1. Most hardly moved, and a few by 1 eV or more. Those starts moved HSE06's vertical levels by 0.4 eV, and formation energies in both HSE06 and r²SCAN by 0.2, apart from two sites in Si₃N₄. Where we compared them, HSE06's gaps of such cells lay from about 1.5 eV under measured ones (SiO₂ and AlN) to about 1 over (Nb₂O₅), so whether a level near an edge is in a real film's gap isn't settled.", "check_against_measurements": "In HSE06, eleven vertical levels in amorphous oxides were 0.9 eV from measured absorption, photoemission and detrapping energies (root mean square), which misses our bar of 0.6, though an absorption also has the attraction that these leave out. The error in a change was 1.2 eV, against 2.1 for predicting none. HSE06's thermodynamic levels in two silicate glasses failed against redox potentials in melts: under 80% of pairs were in order, and changes were worse than predicting none. A melt compensates each charge and these cells don't, and the errors follow the defect's charge, by about 1 eV for each unit.", "definitions": "A level is the Fermi level at which two relaxed charges are equal in energy, whatever barrier lies between them. A vertical level keeps the atoms of its first charge, and has no attraction between electron and hole. Each method's edges are its own highest filled and lowest empty levels of the same cell with nothing added. They can be tail states, and they and the film's own traps can lie on the miscoordinated atoms that a fast quench leaves. U is the level at which a charge gains an electron less that at which it loses one. It is given only at sites where every carrier is on or beside the defect, and the spin on the Mg changes in both steps with no bond between anions made or broken, so its mean needn't be the difference of the mean levels. A carrier counts as spread if under about half of it lies in a sphere of 15 atoms' volume. So small a cell can't hold a shallow, hydrogen-like state. A state with no unpaired electron is spin-restricted. Each method has its own state of each charge, which is the lowest that it found, except that one with a spread carrier has to be 0.7 eV lower to count, and one with a carrier trapped elsewhere 0.5 eV. Charges that weren't tried can be lower, as the film itself can trap further carriers. A bond is any contact within 0.45 Å of the covalent radii's sum that no third atom bridges at over 80°. Formation energies have the Fermi level at the method's own valence edge, and exchange atoms with hcp Mg. They leave out what the glass itself gained, where undoing the defect shows a gain. If the Mg held all the change, its formal valence would be the charge.", "charges_tried": ["+2", "+1", "0"], "sites": 6, "levels": [{"charges": "+2/+1", "above_valence_edge_in_hse06_ev": {"mean": 2.85, "standard_deviation": 0.28, "sites": 3}, "below_conduction_edge_in_hse06_ev": {"mean": -0.46, "standard_deviation": 0.3, "sites": 3}, "above_valence_edge_by_site_in_hse06_ev": [2.54, null, 2.92, null, null, 3.09], "above_valence_edge_in_r2scan_ev": {"mean": 1.65, "standard_deviation": 0.01, "sites": 2}, "notes_on_hse06": ["At 3 of the 6 sites it lies above the conduction edge, so charge +1 is at best metastable.", "At 3 of the 6 sites a carrier lies mainly on the film's atoms beyond the defect's first neighbours at charge +1, in a trap that the film has anyway or that the defect made.", "At 3 of the 6 sites there is no value, as a carrier is spread over the cell at charge +1."]}, {"charges": "+1/0", "above_valence_edge_in_hse06_ev": {"mean": 2.36, "standard_deviation": 0.07, "sites": 3}, "below_conduction_edge_in_hse06_ev": {"mean": 0.03, "standard_deviation": 0.08, "sites": 3}, "above_valence_edge_by_site_in_hse06_ev": [2.33, null, 2.44, null, null, 2.3], "above_valence_edge_in_r2scan_ev": {"mean": 1.53, "standard_deviation": 0.11, "sites": 2}, "notes_on_hse06": ["At 3 of the 6 sites a carrier lies mainly on the film's atoms beyond the defect's first neighbours at charge +1 and 0, in a trap that the film has anyway or that the defect made.", "At 3 of the 6 sites there is no value, as a carrier is spread over the cell at charge +1 and 0.", "At 2 of the 6 sites neither charge is the lowest anywhere in the gap.", "At 1 of the 6 sites it lies above the conduction edge, so charge 0 is at best metastable."]}, {"charges": "+2/0", "above_valence_edge_in_hse06_ev": {"mean": 2.6, "standard_deviation": 0.15, "sites": 3}, "below_conduction_edge_in_hse06_ev": {"mean": -0.21, "standard_deviation": 0.17, "sites": 3}, "above_valence_edge_by_site_in_hse06_ev": [2.43, null, 2.68, null, null, 2.7], "above_valence_edge_in_r2scan_ev": {"mean": 1.7, "standard_deviation": 0.2, "sites": 3}, "notes_on_hse06": ["At 3 of the 6 sites it lies above the conduction edge, so charge 0 is at best metastable.", "At 3 of the 6 sites a carrier lies mainly on the film's atoms beyond the defect's first neighbours at charge 0, in a trap that the film has anyway or that the defect made.", "At 3 of the 6 sites there is no value, as a carrier is spread over the cell at charge 0."]}], "states_in_hse06": [{"charge": "+2", "sites_where_it_is_the_lowest_of_the_charges_tried_somewhere_in_the_gap": 6, "sites_by_unpaired_electrons": {"0": 6}, "bonds_of_the_added_Mg": {"O": {"mean_number": 5.3, "mean_length_angstrom": 2.06}}, "formation_energy_in_r2scan_ev": {"mean": -6.36, "standard_deviation": 0.86, "sites": 6}}, {"charge": "+1", "sites_by_where_its_carriers_lie": {"some trapped elsewhere in the film": 3, "some spread over the cell": 3}, "sites_where_it_is_the_lowest_of_the_charges_tried_somewhere_in_the_gap": 0, "sites_by_unpaired_electrons": {"1": 3}, "sites_by_element_with_most_spin": {"Sn": 3}, "spin_on_the_added_Mg_where_the_state_has_unpaired_electrons": {"mean": 0.0, "standard_deviation": 0.0, "sites": 3}, "bonds_of_the_added_Mg": {"O": {"mean_number": 5.3, "mean_length_angstrom": 2.06}}, "formation_energy_in_r2scan_ev": {"mean": -5.02, "standard_deviation": 1.0, "sites": 2}}, {"charge": "0", "sites_by_where_its_carriers_lie": {"some trapped elsewhere in the film": 3, "some spread over the cell": 3}, "sites_where_it_is_the_lowest_of_the_charges_tried_somewhere_in_the_gap": 0, "sites_by_unpaired_electrons": {"0": 3}, "bonds_of_the_added_Mg": {"O": {"mean_number": 5.3, "mean_length_angstrom": 2.06}}, "formation_energy_in_r2scan_ev": {"mean": -3.23, "standard_deviation": 0.77, "sites": 3}}], "film": {"cells": 6, "atoms_in_a_cell": {"O": 70, "Sn": 35}, "atoms_of_all_its_cells_by_number_of_bonds_in_r2scan": {"O": {"2": 32, "3": 369, "4": 19}, "Sn": {"5": 31, "6": 161, "7": 18}}, "density_in_r2scan_rvv10_g_per_cm3": 6.65, "static_dielectric_constant_in_r2scan": 14.85, "electronic_dielectric_constant_in_r2scan": 4.44, "gap_in_hse06_ev": 2.31, "gap_in_r2scan_ev": 1.22, "cells_found_to_trap_one_hole_stably_with_nothing_added_in_hse06": "6 of 6", "level_of_that_hole_above_valence_edge_in_hse06_ev": {"mean": 0.95, "standard_deviation": 0.16, "sites": 6}, "cells_found_to_trap_one_electron_stably_with_nothing_added_in_hse06": "0 of 6"}, "run_times": ["a batch of r²SCAN relaxations in our DFT code, 80 runs (105 to 106 atoms): 14 to 1,045 s each on 16 vCPUs (AMD EPYC, Intel Xeon).", "a batch of r²SCAN single points in our DFT code, 6 runs (105 atoms): 9 to 14 s each on 16 vCPUs (AMD EPYC).", "a batch of HSE06 relaxations in our DFT code, 34 runs (105 to 106 atoms): 79 to 1,084 s each on 16 vCPUs (AMD EPYC, Intel Xeon).", "a batch of HSE06 single points in our DFT code, 6 runs (105 atoms): 34 to 45 s each on 16 vCPUs (AMD EPYC)."]}